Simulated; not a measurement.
{"formula": "Zr(PO4)F", "space_group": "C2/c", "property": "point defect", "of": {"defect": "interstitial F"}, "method": {"name": "HSE06 supercell at one k-point, with the atoms held where r²SCAN left them after a search in PBEsol, and corrected for its size", "program": "VASP 6.6.1, with our DFT code for the band gap and the permittivities, and pydefect 0.10.1 for the correction"}, "notes": ["Charges from +1 to −1 were calculated, in a supercell of 70 atoms whose images lie 10.7 Å apart. There, at one mean-value k-point, away from Γ, VASP relaxed nine defect structures with PBEsol, and then, with r²SCAN, the best at each charge that the defect held. A relaxation stops, often at its first step in the second functional, once it is predicted to gain under 4 meV more in the first or 8 meV in the second, and that gain is counted. One that runs out of steps may have up to 50 meV left. The size correction (after Kumagai and Oba) uses a static permittivity of 7.9 to 10.6 by axis.", "Each charge's spin was chosen at a k-point that splits degenerate levels, and in PBEsol unless another came close there, so a higher one may be the true one. Only its likeliest places were calculated, so a lower one may have been missed. Only the nearest neighbours are listed, so longer bonds may be left out.", "The remaining notes are on the crystal's structure and ground state.", "The gap in r²SCAN is typically 20 to 30% too narrow, by our tests."], "caution": "Some of these results are doubtful; see the notes after them.", "structure": {"cell": {"a": 7.717, "b": 7.373, "c": 7.715, "beta": 117.81}, "sites": [["Zr", "4c", 0.25, 0.25, 0], ["P", "4e", 0, 0.1303, 0.25], ["O", "8f", 0.0978, 0.2494, 0.1585], ["O", "8f", 0.1553, 0.0084, 0.408], ["F", "4e", 0, 0.6632, 0.25]], "relaxed_in": "r²SCAN", "starting_structure": "a guess, made by putting other elements into another crystal's structure, and relaxing or resizing it with learned potentials"}, "values": {"host_band_gap_eV": 6.13, "stable_charges": [1, 0, -1], "transition_levels": [{"charges": "+1/0", "above_valence_band_eV": 0.78, "below_conduction_band_eV": 5.36}, {"charges": "0/-1", "above_valence_band_eV": 0.87, "below_conduction_band_eV": 5.27}]}, "ground_state": {"method": "r²SCAN", "program": "our DFT code", "energy_above_hull_meV_per_atom": 7, "magnetic_order": "none"}, "notes_on_the_results": {"notes": ["VASP then ran HSE06 on three of the defect's structures and on the perfect cell, with the atoms held. Those are the states that were stable in r²SCAN or might become so, and the hybrid hasn't tested any other charge. The valence-band top is the perfect cell's highest level, moved by r²SCAN's step from its k-point to the true top, and the gap of 6.1 eV is HSE06's by our DFT code.", "As the Fermi level rises through the gap, the defect's charge goes from +1 to 0, then −1. (+1/0) lies 0.78 eV above the valence-band top and 5.36 eV below the conduction-band bottom. (0/−1) lies 0.87 eV above the valence-band top and 5.27 eV below the conduction-band bottom.", "Counting from the valence-band top, the study from r²SCAN's energies, in the same gap, has (+1/0) at 0.58 eV; (0/−1) at 0.93 eV.", "At a charge of −1, it has 2 Zr at 2.12 to 2.15 Å, 1 F at 2.23 Å and 2 O at 2.49 Å, and one F atom has moved 1.1 Å away from it. At a charge of 0, with one unpaired electron and 83% of the atoms' spin on one O and one F, it has 1 Zr at 2.04 Å, 1 O at 2.09 Å and 1 F at 2.39 Å. At a charge of +1, it has 1 O at 1.51 Å.", "At a charge of +1, HSE06 leaves a force of 1.6 eV/Å, net of any in the perfect cell, on an atom, so that state might gain up to some tenths of an eV by relaxing.", "At a charge of +1 at least one starting structure didn't settle, or rearranged the whole cell, and is left out.", "The charge 0 is stable by only 0.04 eV, which is within this method's error, so it may not be stable at all. In the study in r²SCAN, the last hole at a charge of +1 is bound hardly more deeply, if at all, than one that traps itself in the perfect crystal, which gains 0.98 eV with its self-interaction avoided. So it may belong or pass to the host, and that charge may not be stable. HSE06 often makes so wide a gap too narrow, by a few tenths of an eV or, in the widest, by over 2 eV, so levels may lie further from one edge or both than is given, and one just inside the true gap may be missed."], "on_the_method": {"known_error": "This sort of defect wasn't checked systematically, but donors' levels deeper than 0.1 eV were 0.3 eV from measured ones on average, and anion vacancies' 0.5 eV."}}, "run_times": {"this_property": ["Our DFT code, r²SCAN single point (14 atoms, 45 k-points): 8 s on 4 vCPUs (Intel Xeon).", "Our DFT code, HSE06 single point with band energies (14 atoms, 45 k-points, bands at 5 k-points): 53 s on 16 vCPUs (Intel Xeon).", "Our DFT code, r²SCAN single point with band energies (14 atoms, 96 k-points, bands at 4 k-points): 11 s on 4 vCPUs (Intel Xeon).", "Our DFT code, r²SCAN DFPT Γ-point phonons, permittivity and Born charges with their ground state (14 atoms, 45 k-points, further k-points of its own for the field's response): 35 s on 16 vCPUs (Intel Xeon).", "pydefect, finite-size charge corrections, 11 runs: 2 s each on 4 vCPUs, summing to 22 s.", "Its runs, timed or not, include those on the perfect crystal, and the semilocal search for the defect's structures."]}}